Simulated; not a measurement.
{"formula": "Sr2Ni2Ge", "space_group": "R-3m", "property": "Bader charges", "method": {"name": "r²SCAN+rVV10, with Bader's analysis of the density", "program": "our DFT code", "known_error": "In our tests on over 100 crystals, our DFT code's and VASP's mean charges of an element differed by 0.01 e in the median, and by about 0.3 e at most, in perchlorates, where our DFT code's match a calculation with all the electrons."}, "notes": ["A Bader charge is not an oxidation state: in a salt it's usually smaller, and in an alloy it also counts how the atoms share the space.", "Our own script averages the atoms' charges, and gives any maximum of the density on a bond between two like atoms of a non-metal or metalloid to those atoms.", "Electrons between the atoms, as in an electride, count as an atom's unless the density has a maximum there."], "structure": {"cell": {"a": 4.096, "c": 27.007}, "sites": [["Sr", "6c", 0, 0, 0.4257], ["Ni", "6c", 0, 0, 0.3184], ["Ge", "3a", 0, 0, 0]], "relaxed_in": "r²SCAN+rVV10", "starting_structure": "a calculated one from the Alexandria database"}, "values": {"mean_charges_e": {"Sr": 0.85, "Ni": -0.61, "Ge": -0.48}, "mean_basin_volumes_Å3": {"Sr": 35.8, "Ni": 19.0, "Ge": 21.2}}, "ground_state": {"method": "r²SCAN+rVV10", "program": "our DFT code", "energy_above_hull_meV_per_atom": 90, "magnetic_order": "none"}, "run_times": {"this_property": ["Our DFT code, r²SCAN+rVV10 single point with Bader charges (5 atoms, 722 k-points): 23 s on 4 vCPUs (AMD EPYC)."]}}